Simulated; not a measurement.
{"formula": "Na2RuOsO6", "space_group": "P2_1/c", "property": "electric field gradients and quadrupole couplings", "method": {"name": "r²SCAN", "program": "dft", "known_error": "These runs use the DFT code's usual PAW data, as the ground state did."}, "notes": ["The gradients are for atoms at rest. Vzz is the tensor's principal value of largest size. A coupling is the size of eQVzz/h, for the isotope's tabulated quadrupole moment Q (Stone, IAEA, INDC(NDS)-0833, 2021). A site's number counts its element's sites in the structure's order.", "Spin–orbit coupling is left out, which can move the gradients at and beside Os. In our tests it moved some heavy elements' by next to nothing, and Bi's in Bi₂Se₃ by over half.", "We haven't compared a gradient at Os with measurement, so the known error doesn't cover it.", "The gradients are those of the magnetic state, whose order, uneven filling of the orbitals or slight distortion can give a site a gradient or an asymmetry that the structure's symmetry forbids. Where it makes a site's atoms differ, the largest is given. An NQR line leaves out the hyperfine field of that order, which would split it.", "The remaining notes are on the crystal's structure and ground state.", "The magnetic orders were compared without spin–orbit coupling, which is strong on Ru and Os, and can change which is lowest.", "r²SCAN can choose the wrong magnetic order, or give one to a crystal that really has none."], "caution": "Some of these results are doubtful; see the notes after them.", "structure": {"cell": {"a": 5.294, "b": 5.363, "c": 9.208, "beta": 125.05}, "sites": [["Na", "4e", 0.2401, 0.0411, 0.7499], ["Ru", "2a", 0, 0, 0], ["Os", "2d", 0.5, 0, 0.5], ["O", "4e", 0.1655, 0.2062, 0.4577], ["O", "4e", 0.2545, 0.709, 0.4581], ["O", "4e", 0.3347, 0.013, 0.2516]], "relaxed_in": "r²SCAN", "starting_structure": "a calculated one from the Open Quantum Materials Database"}, "values": {"sites": {"Na": {"Vzz_1e21_V_per_m2": -0.69, "asymmetry": 0.51, "isotope": "23Na", "quadrupole_coupling_size_MHz": 1.73, "highest_NQR_line_MHz": 0.9}, "Ru": {"Vzz_1e21_V_per_m2": 0.7, "asymmetry": 0.89, "isotope": "101Ru", "quadrupole_coupling_size_MHz": 7.76, "highest_NQR_line_MHz": 2.09}, "Os": {"Vzz_1e21_V_per_m2": 3.51, "asymmetry": 0.55, "Vzz_axis": "at 46° to its shortest bond (to O)", "isotope": "189Os", "quadrupole_coupling_size_MHz": 72.9, "highest_NQR_line_MHz": 38.2}, "O1": {"Vzz_1e21_V_per_m2": 9.74, "asymmetry": 0.22, "isotope": "17O", "quadrupole_coupling_size_MHz": 6.03, "highest_NQR_line_MHz": 1.79}, "O2": {"Vzz_1e21_V_per_m2": 9.7, "asymmetry": 0.23, "isotope": "17O", "quadrupole_coupling_size_MHz": 6.01, "highest_NQR_line_MHz": 1.78}, "O3": {"Vzz_1e21_V_per_m2": 9.76, "asymmetry": 0.19, "isotope": "17O", "quadrupole_coupling_size_MHz": 6.04, "highest_NQR_line_MHz": 1.8}}}, "ground_state": {"method": "r²SCAN", "program": "dft", "energy_above_hull_meV_per_atom": 7, "magnetic_order": "ferrimagnetic"}, "notes_on_the_results": {"notes": ["By Löwdin's projections in the DFT code, Os's d orbitals hold 5.71 electrons, and dxy + dx²−y² − (dxz + dyz)/2 − dz² is +0.02, with z along the axis of Vzz. These counts move charge from anions to cations, so they compare only between sites with like neighbours, and to about 0.03 electron. A positive imbalance makes Vzz more positive, but uneven p orbitals, which aren't counted, often outweigh it.", "The gradient at Os or Ru depends on how its open d shell is filled, which spin–orbit coupling, left out here, can change. In our tests on four salts of Fe with nearly degenerate d orbitals, the splittings were mostly 1.6 to 3 times too large.", "Where the asymmetry is near 1, Vzz's sign and axis say little.", "The remaining notes are on the crystal's structure and ground state.", "Without a U, the gap in r²SCAN of a compound with moments on an open d shell can be several times too narrow."]}, "run_times": {"this_property": ["r²SCAN single point with electric field gradients (20 atoms, 420 k-points, spin-polarised): 48 s on 16 vCPUs (Intel Xeon).", "r²SCAN single point (20 atoms, 420 k-points, spin-polarised): 57 s on 16 vCPUs (Intel Xeon).", "Together these used 28 vCPU-minutes."]}}